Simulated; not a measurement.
{"series": "dissociative adsorption, as the site's atoms change (reaction: BCl₃(g) → BCl₂* + Cl*; crystal: Ge; face: (001)-2×1; cover of the other sites: H; site: the two atoms of one dimer)", "what_changes": "the site's atoms", "about": "These values are gathered from the members' own records, and the series may have further members that aren't given here. A pair of members is compared in the methods that have both. The methods disagree on it if two put it in opposite orders, each by more than any stated margin, and it's otherwise too close to tell if one is within that margin. Signs are counted likewise. A percentage is null where the mean size is within the margin. Agreement between methods doesn't show that they're right.", "quantities": [{"quantity": "the adsorption energy, in eV", "methods_and_checks": [{"for": ["at the two atoms of one dimer (bare Ge and bare Ge)"], "about": "Plane-wave PAW DFT on slabs in the DFT code, with no zero-point terms. A learned potential proposed the structures, r²SCAN+rVV10 converged them, and any other method is a single point on those. This sort of step missed our check against measurements. Against 3 measured activation energies of hydrides' and HCl's sticking on Si(001) and Ge(001), with zero-point terms added and the lowest of our mechanisms for each, r²SCAN+rVV10 was off by 0.33 eV on average (98% of their mean size), and too low in each. On the same structures the error was 0.26 eV (77%) in HSE06-D3(BJ), 0.21 eV (62%) in rev-vdW-DF2, 0.19 eV (57%) in RPBE. An apparent activation energy of sticking is only a rough measure of the saddle's energy from the gas. RPBE has no dispersion term, so can put a state that dispersion binds, as it does a large adsorbed molecule, far too high. The methods' agreement is therefore also counted without it."}, {"for": ["at the two atoms of one dimer (bare Ge and bare Sn)"], "about": "Plane-wave PAW DFT on slabs in the DFT code, with no zero-point terms. A learned potential proposed the structures, r²SCAN+rVV10 converged them, and any other method is a single point on those. This sort of step missed our check against measurements. Against 3 measured activation energies of hydrides' and HCl's sticking on Si(001) and Ge(001), with zero-point terms added and the lowest of our mechanisms for each, r²SCAN+rVV10 was off by 0.33 eV on average (98% of their mean size), and too low in each. On the same structures the error was 0.26 eV (77%) in HSE06-D3(BJ), 0.21 eV (62%) in rev-vdW-DF2, 0.19 eV (57%) in RPBE. An apparent activation energy of sticking is only a rough measure of the saddle's energy from the gas. RPBE has no dispersion term, so can put a state that dispersion binds, as it does a large adsorbed molecule, far too high. The methods' agreement is therefore also counted without it. A value “on a cluster” is a hybrid's on the slab, corrected to the named method on a cluster that is cut from it, and so isn't independent of that hybrid's."}], "members": [{"member": "at the two atoms of one dimer (bare Ge and bare Ge)", "note": "Its own record lists a doubt.", "r²SCAN+rVV10": -0.74, "HSE06-D3(BJ)": -0.88, "rev-vdW-DF2": -0.58, "RPBE": 0.18}, {"member": "at the two atoms of one dimer (bare Ge and bare Sn)", "r²SCAN+rVV10": -0.73, "HSE06-D3(BJ)": -0.86, "rev-vdW-DF2": -0.52, "RPBE": 0.26, "ωB97M-V on a cluster": -0.77}], "agreement": {"margin": 0.03, "all methods but RPBE and ωB97M-V on a cluster": {"on_each_member's_sign": {"agree": 2, "disagree": 0}, "on_each_pair's_order": {"agree": 0, "disagree": 0, "too_close_to_tell": 1}}, "all methods": {"on_each_member's_sign": {"agree": 0, "disagree": 2}, "on_each_pair's_order": {"agree": 0, "disagree": 0, "too_close_to_tell": 1}}, "HSE06-D3(BJ) against r²SCAN+rVV10": {"on_each_member's_sign": {"agree": 2, "disagree": 0}, "on_each_pair's_order": {"agree": 0, "disagree": 0, "too_close_to_tell": 1}, "mean_difference": -0.135, "mean_absolute_difference_as_percent_of_the_mean_size": 18.4, "mean_absolute_difference_in_changes_between_members_as_percent_of_their_mean_size": null}, "rev-vdW-DF2 against r²SCAN+rVV10": {"on_each_member's_sign": {"agree": 2, "disagree": 0}, "on_each_pair's_order": {"agree": 0, "disagree": 0, "too_close_to_tell": 1}, "mean_difference": 0.185, "mean_absolute_difference_as_percent_of_the_mean_size": 25.2, "mean_absolute_difference_in_changes_between_members_as_percent_of_their_mean_size": null}, "RPBE against r²SCAN+rVV10": {"on_each_member's_sign": {"agree": 0, "disagree": 2}, "on_each_pair's_order": {"agree": 0, "disagree": 0, "too_close_to_tell": 1}, "mean_difference": 0.955, "mean_absolute_difference_as_percent_of_the_mean_size": 129.9, "mean_absolute_difference_in_changes_between_members_as_percent_of_their_mean_size": null}}}, {"quantity": "the reaction energy, in eV", "methods_and_checks": [{"for": ["at the two atoms of one dimer (bare Ge and bare Ge)"], "about": "Plane-wave PAW DFT on slabs in the DFT code, with no zero-point terms. A learned potential proposed the structures, r²SCAN+rVV10 converged them, and any other method is a single point on those. This sort of step missed our check against measurements. Against 3 measured activation energies of hydrides' and HCl's sticking on Si(001) and Ge(001), with zero-point terms added and the lowest of our mechanisms for each, r²SCAN+rVV10 was off by 0.33 eV on average (98% of their mean size), and too low in each. On the same structures the error was 0.26 eV (77%) in HSE06-D3(BJ), 0.21 eV (62%) in rev-vdW-DF2, 0.19 eV (57%) in RPBE. An apparent activation energy of sticking is only a rough measure of the saddle's energy from the gas. RPBE has no dispersion term, so can put a state that dispersion binds, as it does a large adsorbed molecule, far too high. The methods' agreement is therefore also counted without it."}, {"for": ["at the two atoms of one dimer (bare Ge and bare Sn)"], "about": "Plane-wave PAW DFT on slabs in the DFT code, with no zero-point terms. A learned potential proposed the structures, r²SCAN+rVV10 converged them, and any other method is a single point on those. This sort of step missed our check against measurements. Against 3 measured activation energies of hydrides' and HCl's sticking on Si(001) and Ge(001), with zero-point terms added and the lowest of our mechanisms for each, r²SCAN+rVV10 was off by 0.33 eV on average (98% of their mean size), and too low in each. On the same structures the error was 0.26 eV (77%) in HSE06-D3(BJ), 0.21 eV (62%) in rev-vdW-DF2, 0.19 eV (57%) in RPBE. An apparent activation energy of sticking is only a rough measure of the saddle's energy from the gas. RPBE has no dispersion term, so can put a state that dispersion binds, as it does a large adsorbed molecule, far too high. The methods' agreement is therefore also counted without it. A value “on a cluster” is a hybrid's on the slab, corrected to the named method on a cluster that is cut from it, and so isn't independent of that hybrid's."}], "members": [{"member": "at the two atoms of one dimer (bare Ge and bare Ge)", "note": "Its own record lists a doubt.", "r²SCAN+rVV10": -1.61, "HSE06-D3(BJ)": -1.73, "rev-vdW-DF2": -1.25, "RPBE": -0.68}, {"member": "at the two atoms of one dimer (bare Ge and bare Sn)", "r²SCAN+rVV10": -1.48, "HSE06-D3(BJ)": -1.57, "rev-vdW-DF2": -1.08, "RPBE": -0.54, "ωB97M-V on a cluster": -1.6}], "agreement": {"margin": 0.03, "all methods but RPBE and ωB97M-V on a cluster": {"on_each_member's_sign": {"agree": 2, "disagree": 0}, "on_each_pair's_order": {"agree": 1, "disagree": 0}}, "all methods": {"on_each_member's_sign": {"agree": 2, "disagree": 0}, "on_each_pair's_order": {"agree": 1, "disagree": 0}}, "HSE06-D3(BJ) against r²SCAN+rVV10": {"on_each_member's_sign": {"agree": 2, "disagree": 0}, "on_each_pair's_order": {"agree": 1, "disagree": 0}, "mean_difference": -0.105, "mean_absolute_difference_as_percent_of_the_mean_size": 6.8, "mean_absolute_difference_in_changes_between_members_as_percent_of_their_mean_size": 23.1}, "rev-vdW-DF2 against r²SCAN+rVV10": {"on_each_member's_sign": {"agree": 2, "disagree": 0}, "on_each_pair's_order": {"agree": 1, "disagree": 0}, "mean_difference": 0.38, "mean_absolute_difference_as_percent_of_the_mean_size": 24.6, "mean_absolute_difference_in_changes_between_members_as_percent_of_their_mean_size": 30.8}, "RPBE against r²SCAN+rVV10": {"on_each_member's_sign": {"agree": 2, "disagree": 0}, "on_each_pair's_order": {"agree": 1, "disagree": 0}, "mean_difference": 0.935, "mean_absolute_difference_as_percent_of_the_mean_size": 60.5, "mean_absolute_difference_in_changes_between_members_as_percent_of_their_mean_size": 7.7}}}]}